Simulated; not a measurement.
{"formula": "Ti2Pd2Cu2GaAl", "space_group": "P-4m2", "property": "optical response and colour of a metal", "method": {"name": "r²SCAN", "program": "dft", "known_error": "In our tests on 21 metals, its reflectance near 633 nm missed the measured one by 4 percentage points in the median, but by 19 to 28 in copper, TiN and AuAl₂, and in an earlier test by 38 in VN."}, "notes": ["The spectrum is that of independent particles, without local fields or spin–orbit coupling. The free electrons' damping isn't calculated, but taken as 0.1 eV. The transitions between bands are smeared by 0.1 eV, and their lifetimes, which would smooth peaks and dips, are left out.", "A reflectance is a flat surface's at normal incidence, and the colour is that of its mirror reflection in daylight. They and ε are means over polarisations. The film is free-standing and has that mean ε, and the sunlight is AM1.5G. The sphere is far smaller than the wavelength, and a value for a range is a mean over photon energy. The dip is the lowest clear local minimum from 390 to 750 nm, and its place is only rough.", "r²SCAN puts the filled d bands of Cu too high, so any transitions from them begin too low, in a true metal by some tenths of an eV.", "The lowest plasmon is taken as the first energy at which ε₁ rises through zero with an ε₂ under 2, or under 5 if that zero is sharp. The strongest peak of energy loss can lie far higher. Over 8 eV ε₁ often grazes zero, so the plasmon can be many eV wide, and another zero could have counted. Its energy hasn't been tested against measurement."], "values": {"unscreened_plasma_energy_of_free_electrons_eV": 3.22, "polarisation_of_plasmon_and_onset": "none, as they are those of the mean ε", "lowest_plasmon_eV": 14.62, "interband_onset_eV": null, "reflectance_percent": {"450 nm": 42, "550 nm": 41, "633 nm": 45, "650 nm": 46}, "permittivity_at_633_nm": {"ε1": 3.1, "ε2": 15}, "dip_in_reflectance": {"wavelength_nm": 500, "reflectance_percent": 39}, "interband_ε2": {"0.5 eV": 4.6, "0.75 eV": 34, "1 eV": 44, "1.25 eV": 35, "1.5 eV": 22, "2 eV": 14, "3 eV": 14, "5 eV": 12}, "colour_CIELAB": {"L*": 71, "a*": 4, "b*": 1, "C*": 5}, "sunlight_absorbed_by_an_opaque_piece_percent": 49, "daylight_through_a_10_nm_film_percent": 33, "width_of_hyperbolic_range_eV": 0.0, "absorption_of_a_small_sphere_in_water_um2_per_um3": {"400 to 700 nm": 13, "700 to 1350 nm": 5.4}, "mean_interband_ε2_from_800_to_2500_nm": 32}, "structure": {"cell": {"a": 4.307, "c": 6.122}, "sites": [["Ti", "1a", 0, 0, 0], ["Ti", "1c", 0.5, 0.5, 0.5], ["Pd", "2g", 0, 0.5, 0.2543], ["Cu", "2g", 0, 0.5, 0.7489], ["Ga", "1b", 0.5, 0.5, 0], ["Al", "1d", 0, 0, 0.5]], "relaxed_in": "r²SCAN", "starting_structure": "a calculated one from the Open Quantum Materials Database"}, "ground_state": {"method": "r²SCAN", "program": "dft", "energy_above_hull_meV_per_atom": 19, "magnetic_order": "none"}, "notes_on_the_results": {"notes": ["The mean ε₁ first rises through zero at 0.46 eV, but with an ε₂ of 13 that is too damped to count as a plasmon. The lowest zero that is sharp, or has little loss, is the plasmon at 14.62 eV.", "Up to 8 eV, the mean ε₂ of the transitions between bands has local peaks of 44 at 1.0 eV, 18 at 3.4 eV and 19 at 4.3 eV. It is already over 1 at 0.3 eV, the lowest energy that is looked at, so no onset is given. A clear window, in which it stays under 1 just above the plasmon, is looked for only where the plasmon lies under 5 eV.", "Between 0.5 and 5 eV, a small sphere of it in water absorbs with its most prominent peak at 3.77 eV, where its cross-section for each volume is 26 μm² per μm³ and ε is 2.1 + 13i for the polarisation that absorbs most. By 5 eV that cross-section has risen further, to 46. The sphere's plasmon needs ε₁ near −3.5 and a small ε₂."]}, "run_times": {"this_property": ["r²SCAN single point with independent-particle optics (8 atoms, 490 k-points, 245-point k-mesh for the optics, 115 bands, k·p interpolation between the k-points): 72 s on 4 vCPUs (AMD EPYC)."]}}